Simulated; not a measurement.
{"material": "amorphous Nb₀.₈Mg₀.₂O₁.₆N₀.₄ on GaN", "family": "amorphous insulators on GaN and silicon carbide", "design": {"channel": "GaN", "host": "Nb", "guest": "Mg", "share": 0.2, "nitrogen": 0.2}, "what": "one cell of amorphous Nb₀.₈Mg₀.₂O₁.₆N₀.₄", "formula": "Mg7Nb28N14O56", "method": "Quenched from the melt with the learned potential PET-MAD, which also gave the vibrations, and relaxed with its cell in r²SCAN (our DFT code). The gap with vibrations is from one snapshot, so its difference from the gap at rest is noisy. A gap is at Γ. It passes over one filled level for every 20 anions, and up to as many empty ones that are spread over fewer than ten atoms. The optical permittivity is from r²SCAN in VASP.", "check_against_measurements": {"summary": "Barriers for holes were compared with 18 photoemission values from three groups, mostly of simple oxides on GaN. A change of insulator within one group's values was 0.63 eV off, against 1.03 eV for predicting no change, but among the metal oxides alone it was hardly better than predicting no change. Barriers for electrons failed the same check (1.6 eV off, no better than no change), and oxynitrides, the interface's own dipole and the other properties are unchecked.", "properties": {"barrier for holes": {"bar": "missed, with an error in a change of 0.63 eV, where 0.5 was allowed and predicting no change gives 1.03", "least_change_taken_as_resolved": "0.65 eV"}}, "failed": {"barrier for electrons": "an error in a change of 1.63 eV, against a bar of 0.50 and 1.60 for predicting no change"}}, "known_limit": "Against 12 measured cases on GaN and SiC, ten of this method's conduction edges were within about 0.8 eV, as often high as low. MgO's was about 3 eV too low, and that of an oxide of Al and Ti 1.5 eV too high. So a change in the barrier for electrons between insulators was no better than predicting none.", "caveats": ["By our own rule, a cell is partly crystallised if its cations' strongest Bragg peak is over half a perfect crystal's. Glassy ones have 0.15 to 0.4 of it, and some lie between.", "The hybrid's gaps of these glasses can miss those of real films by about 2 eV either way. Silica's is 9.9 eV against a measured 8.9 (Afanas'ev and Stesmans, 2000), and MgO's barriers on GaN are 2.3 eV for holes and 0.1 for electrons, against a measured 1.2 and 2.8 (Supardan and colleagues, 2019)."], "quench_ps": 14.4, "partly_crystallised": false, "gap_ev": {"r2scan": 2.76, "hse06": 3.584, "dielectric_dependent_pbe0": 3.96, "dielectric_dependent_pbe0_with_vibrations": 4.017}, "cations": {"Mg": {"anions_around": 5.0, "median_bond_angstrom": 2.052}, "Nb": {"anions_around": 5.25, "median_bond_angstrom": 1.971}}, "largest_force_left_ev_angstrom": 0.05, "structure_from_learned_potential": {"lattice_angstrom": [[11.564, 0.0, 0.0], [0.0, 11.564, 0.0], [0.0, 0.0, 11.564]], "sites_fractional": [["O", 0.053, 0.0626, 0.6832], ["O", 0.2524, 0.2088, 0.1014], ["O", 0.8442, 0.2213, 0.0993], ["O", 0.4464, 0.8499, 0.6944], ["O", 0.2948, 0.4236, 0.9346], ["O", 0.5594, 0.3996, 0.3576], ["Nb", 0.7662, 0.3125, 0.6191], ["Nb", 0.9356, 0.8662, 0.132], ["Nb", 0.6748, 0.9483, 0.4596], ["Nb", 0.4559, 0.4309, 0.983], ["Nb", 0.2459, 0.5537, 0.3022], ["Mg", 0.1548, 0.798, 0.4366], ["Nb", 0.7676, 0.3212, 0.9888], ["N", 0.4408, 0.1957, 0.5066], ["O", 0.5292, 0.4744, 0.8286], ["O", 0.6558, 0.4898, 0.5902], ["Nb", 0.1105, 0.0061, 0.3076], ["N", 0.0897, 0.8447, 0.2023], ["O", 0.9082, 0.6677, 0.7906], ["Nb", 0.0148, 0.4537, 0.0693], ["O", 0.4718, 0.9672, 0.3999], ["O", 0.014, 0.3978, 0.4361], ["Nb", 0.9757, 0.541, 0.3782], ["Mg", 0.2075, 0.3793, 0.6918], ["O", 0.0096, 0.0378, 0.175], ["O", 0.5901, 0.6403, 0.4508], ["N", 0.4529, 0.9568, 0.9056], ["O", 0.6335, 0.8386, 0.329], ["O", 0.2154, 0.7462, 0.5796], ["O", 0.064, 0.3083, 0.0284], ["Nb", 0.5713, 0.926, 0.7591], ["Nb", 0.7153, 0.0988, 0.1268], ["O", 0.6571, 0.1012, 0.466], ["Nb", 0.122, 0.2642, 0.4203], ["O", 0.4248, 0.5857, 0.0084], ["O", 0.2706, 0.013, 0.563], ["N", 0.2451, 0.6294, 0.1563], ["O", 0.0108, 0.1488, 0.4038], ["Nb", 0.3587, 0.0717, 0.4353], ["O", 0.5572, 0.0398, 0.0956], ["O", 0.2128, 0.0815, 0.8978], ["N", 0.1258, 0.6343, 0.374], ["O", 0.2368, 0.3757, 0.3217], ["Nb", 0.5686, 0.5676, 0.7052], ["O", 0.94, 0.6247, 0.5228], ["O", 0.2648, 0.6453, 0.8166], ["O", 0.6757, 0.1799, 0.2487], ["Mg", 0.4544, 0.9722, 0.2173], ["N", 0.7346, 0.6683, 0.0035], ["O", 0.4231, 0.7989, 0.2157], ["Mg", 0.5881, 0.2308, 0.3835], ["O", 0.415, 0.379, 0.1428], ["O", 0.9169, 0.8306, 0.9784], ["Nb", 0.3105, 0.7491, 0.6999], ["N", 0.8495, 0.465, 0.0677], ["O", 0.666, 0.6809, 0.7661], ["O", 0.5609, 0.0886, 0.7675], ["N", 0.6186, 0.5998, 0.2233], ["N", 0.8188, 0.5303, 0.3229], ["O", 0.3066, 0.9666, 0.1139], ["Nb", 0.9612, 0.5669, 0.6728], ["N", 0.8652, 0.1853, 0.6407], ["O", 0.8721, 0.7275, 0.1943], ["O", 0.053, 0.9352, 0.4378], ["O", 0.8289, 0.9435, 0.4641], ["O", 0.8689, 0.438, 0.6694], ["Nb", 0.3303, 0.2619, 0.2216], ["Nb", 0.4559, 0.2425, 0.6619], ["Nb", 0.2971, 0.9453, 0.9461], ["Nb", 0.2569, 0.6145, 0.9813], ["N", 0.6812, 0.168, 0.9675], ["O", 0.1057, 0.5134, 0.6855], ["Mg", 0.9439, 0.0492, 0.5321], ["Nb", 0.5287, 0.1147, 0.9405], ["O", 0.619, 0.2826, 0.6837], ["Nb", 0.5332, 0.7091, 0.3091], ["O", 0.0487, 0.4841, 0.2223], ["Nb", 0.7689, 0.5991, 0.1557], ["O", 0.2522, 0.9116, 0.3328], ["O", 0.3811, 0.6192, 0.3544], ["O", 0.7449, 0.3358, 0.4633], ["Mg", 0.2241, 0.2587, 0.9368], ["O", 0.0941, 0.5617, 0.9781], ["O", 0.847, 0.311, 0.85], ["Nb", 0.9699, 0.1938, 0.7786], ["N", 0.2415, 0.8925, 0.7798], ["O", 0.3367, 0.1529, 0.7316], ["O", 0.6236, 0.393, 0.0153], ["O", 0.1758, 0.2657, 0.563], ["O", 0.4376, 0.2449, 0.938], ["O", 0.6939, 0.8868, 0.8626], ["Nb", 0.2506, 0.8052, 0.1684], ["O", 0.8, 0.9622, 0.1597], ["O", 0.4338, 0.6331, 0.6552], ["O", 0.9548, 0.1036, 0.9037], ["Nb", 0.6666, 0.4967, 0.4102], ["Nb", 0.2122, 0.04, 0.7176], ["Mg", 0.9978, 0.1558, 0.0593], ["N", 0.2492, 0.7839, 0.9986], ["N", 0.2227, 0.1446, 0.3381], ["O", 0.3772, 0.3771, 0.6691], ["O", 0.4387, 0.1514, 0.273], ["O", 0.1103, 0.2765, 0.7934], ["O", 0.6501, 0.9064, 0.6177], ["Nb", 0.7864, 0.747, 0.8817]]}, "structure_after_r2scan": {"lattice_angstrom": [[11.465, -0.152, -0.146], [-0.152, 11.309, -0.371], [-0.146, -0.371, 11.751]], "sites_fractional": [["O", 0.0573, 0.0502, 0.6837], ["O", 0.2248, 0.1997, 0.1064], ["O", 0.8273, 0.2234, 0.1268], ["O", 0.4577, 0.8396, 0.6782], ["O", 0.2898, 0.4175, 0.9271], ["O", 0.5913, 0.379, 0.3285], ["Nb", 0.7555, 0.2909, 0.5919], ["Nb", 0.9401, 0.8668, 0.1165], ["Nb", 0.6742, 0.9889, 0.4385], ["Nb", 0.454, 0.4282, 0.9912], ["Nb", 0.2336, 0.5633, 0.2939], ["Mg", 0.1834, 0.8215, 0.4544], ["Nb", 0.7576, 0.3168, 0.0057], ["N", 0.4304, 0.2027, 0.5123], ["O", 0.5333, 0.4529, 0.8571], ["O", 0.6409, 0.4679, 0.5663], ["Nb", 0.1013, 0.0114, 0.3077], ["N", 0.098, 0.8624, 0.1859], ["O", 0.9192, 0.6561, 0.7995], ["Nb", 0.0111, 0.4599, 0.0732], ["O", 0.4808, 0.9964, 0.3938], ["O", 0.0261, 0.4192, 0.4352], ["Nb", 0.9778, 0.5637, 0.3855], ["Mg", 0.2192, 0.3782, 0.7192], ["O", 0.9855, 0.0427, 0.1844], ["O", 0.5974, 0.6318, 0.437], ["N", 0.4617, 0.9526, 0.8936], ["O", 0.6362, 0.845, 0.3444], ["O", 0.2383, 0.7199, 0.5715], ["O", 0.0504, 0.3086, 0.0336], ["Nb", 0.5778, 0.9337, 0.7367], ["Nb", 0.7132, 0.0886, 0.1346], ["O", 0.6652, 0.1636, 0.5012], ["Nb", 0.1213, 0.2802, 0.4292], ["O", 0.4203, 0.5866, 0.0151], ["O", 0.2703, 0.994, 0.5596], ["N", 0.2408, 0.6336, 0.1498], ["O", 0.009, 0.157, 0.4072], ["Nb", 0.3453, 0.0707, 0.4389], ["O", 0.5497, 0.0515, 0.0948], ["O", 0.2164, 0.0693, 0.893], ["N", 0.1243, 0.6604, 0.3681], ["O", 0.2331, 0.3829, 0.3263], ["Nb", 0.5663, 0.5093, 0.7066], ["O", 0.9381, 0.6257, 0.5352], ["O", 0.2715, 0.628, 0.8116], ["O", 0.67, 0.0939, 0.2888], ["Mg", 0.4573, 0.9863, 0.2175], ["N", 0.7368, 0.6757, 0.0018], ["O", 0.4252, 0.8084, 0.2201], ["Mg", 0.5643, 0.2178, 0.374], ["O", 0.3903, 0.3872, 0.148], ["O", 0.9289, 0.8269, 0.9665], ["Nb", 0.323, 0.7304, 0.6992], ["N", 0.8445, 0.4677, 0.0775], ["O", 0.6828, 0.6178, 0.7688], ["O", 0.551, 0.1029, 0.7632], ["N", 0.6096, 0.6093, 0.2054], ["N", 0.8239, 0.5511, 0.3155], ["O", 0.3189, 0.9703, 0.1031], ["Nb", 0.9577, 0.5517, 0.6767], ["N", 0.8688, 0.1868, 0.6476], ["O", 0.8736, 0.7414, 0.192], ["O", 0.0553, 0.9367, 0.4336], ["O", 0.8261, 0.9785, 0.4527], ["O", 0.8542, 0.4277, 0.6763], ["Nb", 0.315, 0.2658, 0.2204], ["Nb", 0.4597, 0.2385, 0.668], ["Nb", 0.3046, 0.9351, 0.9389], ["Nb", 0.2549, 0.6057, 0.9728], ["N", 0.6876, 0.1544, 0.9677], ["O", 0.1014, 0.4971, 0.6913], ["Mg", 0.9577, 0.0592, 0.5378], ["Nb", 0.5269, 0.1139, 0.9412], ["O", 0.618, 0.3113, 0.6963], ["Nb", 0.5331, 0.7074, 0.3104], ["O", 0.0548, 0.4909, 0.2245], ["Nb", 0.7638, 0.6092, 0.1508], ["O", 0.2562, 0.923, 0.3309], ["O", 0.3768, 0.6264, 0.348], ["O", 0.7924, 0.3625, 0.4567], ["Mg", 0.2197, 0.2492, 0.9434], ["O", 0.0895, 0.5561, 0.9742], ["O", 0.8485, 0.3175, 0.8733], ["Nb", 0.957, 0.2074, 0.7954], ["N", 0.2494, 0.8763, 0.7707], ["O", 0.3223, 0.1656, 0.7289], ["O", 0.6155, 0.3812, 0.0461], ["O", 0.1764, 0.2807, 0.5701], ["O", 0.424, 0.2374, 0.9525], ["O", 0.6972, 0.8665, 0.8221], ["Nb", 0.2585, 0.8099, 0.1608], ["O", 0.7846, 0.9508, 0.1107], ["O", 0.4561, 0.6149, 0.6738], ["O", 0.9518, 0.103, 0.9055], ["Nb", 0.6849, 0.4887, 0.4023], ["Nb", 0.2119, 0.0306, 0.7201], ["Mg", 0.9851, 0.1557, 0.0673], ["N", 0.253, 0.7785, 0.9902], ["N", 0.219, 0.1497, 0.3441], ["O", 0.3968, 0.3866, 0.684], ["O", 0.4323, 0.1648, 0.2659], ["O", 0.108, 0.2745, 0.8048], ["O", 0.6403, 0.9476, 0.5922], ["Nb", 0.7825, 0.7273, 0.8682]]}, "run_times": ["r²SCAN and HSE06 on the channel's crystal in our DFT code (4 atoms): 11 s on 16 vCPUs (Intel Xeon).", "melt, quench and vibrations of the glass with PET-MAD, 6 runs (105 atoms): 1,789 to 2,000 s each on 4 vCPUs (AMD EPYC).", "r²SCAN relaxation of the glass in our DFT code, 6 runs (105 atoms): 423 to 779 s each on 16 vCPUs (AMD EPYC, Intel Xeon).", "levels of the glass in our DFT code, once with HSE06 and twice with dielectric-dependent PBE0, 6 runs (105 atoms): 432 to 532 s each on 16 vCPUs (AMD EPYC, Intel Xeon).", "melt and quench of the insulator on the channel with PET-MAD, 10 runs (281 atoms): 1,163 to 2,845 s each on 16 vCPUs (AMD EPYC).", "r²SCAN relaxation of the stack in our DFT code, 10 runs (371 atoms): 392 to 809 s each on 16 vCPUs (AMD EPYC, Intel Xeon)."]}